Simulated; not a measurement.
{"formula": "Cu2ZnSiTe4", "space_group": "I-42m", "property": "point defect", "of": {"defect": "N on Te's site"}, "method": {"name": "HSE06 supercell at one k-point, with the atoms relaxed from where r²SCAN+rVV10 left them after a search in PBEsol, and corrected for its size, with r²SCAN+rVV10's changes of energy in a larger supercell of 128 atoms", "program": "VASP 6.6.1, with our DFT code for the band gap and the permittivities, and pydefect 0.10.1 for the correction", "known_error": "Only two deep acceptors' levels were checked, which were 0.06 and 0.13 eV deeper than measured; those tests had no larger supercell and no relaxation in the hybrid."}, "notes": ["Charges from +1 to −1 were calculated, in a supercell of 48 atoms whose images lie 11.1 Å apart. There, at one mean-value k-point, away from Γ, VASP relaxed 15 defect structures with PBEsol, and then, with r²SCAN+rVV10, the best at each charge that the defect held. A relaxation stops, often at its first step in the second functional, once it is predicted to gain under 4 meV more in the first or 8 meV in the second, and that gain is counted. One that runs out of steps may have up to 50 meV left. The size correction (after Kumagai and Oba) uses a static permittivity of 12.6 to 12.7 by axis.", "Only the nearest neighbours are listed, so longer bonds may be left out.", "A shallow level's depth isn't the hybrid's own, since the model takes its mass and permittivity from the study in r²SCAN.", "The remaining notes are on the crystal's structure and ground state.", "r²SCAN+rVV10 puts Cu's and Ag's filled d levels too high, so such a compound's gap is typically 0.6 to 1.1 eV too narrow, and can close.", "With spin–orbit coupling a gap in r²SCAN+rVV10 is usually too narrow, so it needn't be nearer the real one than the gap without."], "caution": "Some of these results are doubtful; see the notes after them.", "structure": {"cell": {"a": 5.947, "c": 11.842}, "sites": [["Cu", "4d", 0, 0.5, 0.25], ["Zn", "2a", 0, 0, 0], ["Si", "2b", 0, 0, 0.5], ["Te", "8i", 0.2422, 0.2422, 0.3703]], "relaxed_in": "r²SCAN+rVV10", "starting_structure": "a calculated one from the Materials Project"}, "values": {"host_band_gap_eV": 1.14, "stable_charges": [0, -1], "transition_levels": [{"charges": "0/-1", "above_valence_band_eV": 0.04, "below_conduction_band_eV": 1.1, "kind": "shallow acceptor"}]}, "ground_state": {"method": "r²SCAN+rVV10", "program": "our DFT code", "energy_above_hull_meV_per_atom": 11, "magnetic_order": "none"}, "notes_on_the_results": {"notes": ["VASP then relaxed the perfect cell and three of the defect's structures in HSE06, on the same lattice but without dispersion forces. The perfect cell's atoms moved by up to 0.03 Å, which gained 0.09 eV, and the defect's structures were given the same moves beforehand. The valence-band top is the perfect cell's highest level, moved by r²SCAN's step from its k-point to the true top. The gap of 1.14 eV is HSE06's by our DFT code on r²SCAN's structure, plus the 0.11 eV by which relaxing widened it at the cell's k-point. These values leave out spin–orbit coupling, which narrows the ground state's gap by 0.17 eV.", "With r²SCAN+rVV10, VASP also relaxed the states that are stable or nearly so in a larger supercell, of 128 atoms whose images lie 16.8 Å apart, and corrected them likewise. That changed their energies by −0.04 eV at −1. HSE06 wasn't run in that cell, and its energies at those charges are given the same changes.", "As the Fermi level rises through the gap, the defect's charge goes from 0 to −1. (0/−1) is shallow: no deeper state of its hole was found, and a hydrogen-like model with a calculated band mass of 0.46 free-electron masses binds it by roughly 0.039 eV. No positive state was found to be stable in the gap.", "Counting from the valence-band top, the study from r²SCAN+rVV10's energies, in HSE06's gap of 1.03 eV on r²SCAN's structure, has (0/−1) shallow, about 0.039 eV from the valence-band top by a hydrogen-like model.", "At a charge of −1, it has 1 Si at 1.69 Å, 2 Cu at 2.00 Å and 1 Zn at 2.02 Å, where Te had 1 Si at 2.53 Å, 2 Cu at 2.55 Å and 1 Zn at 2.66 Å, and lies 0.4 Å off the site, and 2 Cu atoms have moved 0.8 Å towards the defect's site.", "In HSE06 some of the charge is in a band at a charge of 0, so that state is left out.", "The defect's own relaxation in HSE06 gained 0.11 eV at +1 and 0.01 eV at −1.", "These further numbers aren't settled. A state at a charge of 0 isn't counted, since some of the charge is in a band. If it is counted, then by HSE06's own states, at +1, 0 and −1, (0/−1) lies 0.05 eV above the valence-band top. The energy of so spread a hole depends on the cell. At its one k-point, the perfect crystal's highest filled level lies 0.14 eV below the valence-band top, and the hole gains up to 0.10 eV by exchange with itself."]}, "run_times": {"this_property": ["Our DFT code, r²SCAN single point, 2 runs (8 atoms): 11 s (200 k-points) and 14 s (75 k-points) on 4 vCPUs (Intel Xeon).", "Our DFT code, r²SCAN single point with band energies, 3 runs (8 atoms): from 9 s (5×5×5 k-mesh, bands at 4 k-points) to 24 s (147 k-points, bands at 70 k-points) on 4 vCPUs (Intel Xeon 6975P-C), summing to 44 s.", "Our DFT code, HSE06 single point with band energies (8 atoms, 75 k-points, bands at 3 k-points): 61 s on 16 vCPUs (AMD EPYC).", "Our DFT code, r²SCAN DFPT Γ-point phonons, permittivity and Born charges with their ground state (8 atoms, 200 k-points, further k-points of its own for the field's response): 5.5 min on 4 vCPUs (Intel Xeon Platinum 8488C).", "pydefect, finite-size charge corrections, 17 runs: 2 to 3 s each on 4 vCPUs, summing to 37 s.", "Its runs, timed or not, include those on the perfect crystal, and the semilocal search for the defect's structures."]}}